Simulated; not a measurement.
{"formula": "Na2BaMn(PO4)2", "space_group": "P-3m1", "property": "Bader charges", "method": {"name": "r²SCAN+U (U = 1.7 eV on Mn), with Bader's analysis of the density", "program": "our DFT code", "known_error": "In our tests on over 100 crystals, our DFT code's and VASP's mean charges of an element differed by 0.01 e in the median, and by about 0.3 e at most, in perchlorates, where our DFT code's match a calculation with all the electrons."}, "notes": ["A Bader charge is not an oxidation state: in a salt it's usually smaller, and in an alloy it also counts how the atoms share the space.", "Our own script averages the atoms' charges, and gives any maximum of the density on a bond between two like atoms of a non-metal or metalloid to those atoms.", "The remaining notes are on the crystal's structure and ground state.", "In our tests on oxides of divalent Mn or Ni, the gap in r²SCAN with a U was mostly too narrow, by up to 1.8 eV.", "r²SCAN+U can choose the wrong magnetic order, or give one to a crystal that really has none."], "values": {"mean_charges_e": {"Na": 0.91, "Ba": 1.66, "Mn": 1.62, "P": 3.86, "O": -1.6}, "mean_basin_volumes_Å3": {"Na": 8.9, "Ba": 22.6, "Mn": 9.5, "P": 2.8, "O": 15.4}}, "structure": {"cell": {"a": 5.415, "c": 7.047}, "sites": [["Na", "2d", "1/3", "2/3", 0.3164], ["Ba", "1a", 0, 0, 0], ["Mn", "1b", 0, 0, 0.5], ["P", "2d", "1/3", "2/3", 0.7681], ["O", "2d", "1/3", "2/3", 0.9846], ["O", "6i", 0.1794, 0.8206, 0.6898]], "relaxed_in": "r²SCAN+U (U = 1.7 eV on Mn)", "starting_structure": "a calculated one from the Open Quantum Materials Database"}, "ground_state": {"method": "r²SCAN+U", "program": "our DFT code", "energy_above_hull_meV_per_atom": 2, "magnetic_order": "antiferromagnetic"}, "run_times": {"this_property": ["Our DFT code, r²SCAN+U single point with Bader charges (28 atoms, 144 k-points, spin-polarised): 81 s on 16 vCPUs (AMD EPYC)."]}}